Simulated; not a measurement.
{"formula": "CuScHfS4", "space_group": "Imma", "property": "point defect", "of": {"defect": "Gd on Cu's site"}, "method": {"name": "r²SCAN supercell at one k-point, searched from several starting structures in PBEsol, corrected for its size, and set against HSE06's band edges, with the 4f electrons of Gd held in the core, as many as Gd³⁺ has, but put in the valence for a final correction to the energy", "program": "VASP 6.6.1, with our DFT code for the band edges and the permittivity, and pydefect 0.10.1 for the correction", "known_error": "This sort of defect wasn't checked systematically, but donors' levels deeper than 0.1 eV were 0.4 eV from measured ones on average, and anion vacancies' 0.6 eV; any level at which the 4f shell of Gd gains or loses an electron is missing, and so is any charge that needs one; formation energies were 0.5 eV off for Schottky and Frenkel pairs, nearly all in halides, and a like calculation of neutral oxygen vacancies was 0.8 eV off. The correction for Gd's 4f electrons hasn't been checked against measurement."}, "notes": ["Only the nearest neighbours are listed, so longer bonds may be left out.", "The remaining notes are on the crystal's structure and ground state.", "r²SCAN puts Cu's and Ag's filled d levels too high, so such a compound's gap is typically 0.6 to 1.1 eV too narrow, and can close."], "caution": "Some of these results are doubtful; see the notes after them.", "structure": {"cell": {"a": 7.343, "b": 7.343, "c": 10.401}, "sites": [["Cu", "4e", 0, 0.25, 0.6202], ["Sc", "4a", 0, 0, 0], ["Hf", "4c", 0.25, 0.25, 0.25], ["S", "8h", 0, 0.0076, 0.2493], ["S", "8i", 0.2442, 0.25, 0.0066]], "relaxed_in": "r²SCAN", "starting_structure": "a calculated one from the Alexandria database"}, "values": {"host_band_gap_eV": 0.9, "stable_charges": [2, 1, 0], "further_charges_may_be_stable": true, "transition_levels": [{"charges": "+2/+1", "above_valence_band_eV": 0.87, "below_conduction_band_eV": 0.03, "kind": "shallow donor"}, {"charges": "+1/0", "above_valence_band_eV": 0.89, "below_conduction_band_eV": 0.01, "kind": "shallow donor"}], "formation_energy_with_fermi_level_at_valence_band_top_eV": {"+2": -0.98, "+1": -0.11, "0": 0.79}, "formation_energy_with_fermi_level_in_mid_gap_eV": -0.08, "growth_for_these_energies": {"favours_the_defect": "most", "chemical_potentials_from_elements_at_0_K_eV": {"Gd": -3.89, "Cu": 0.0}, "in_equilibrium_with": ["elemental Cu", "solid HfS₂ from the Materials Project", "solid Sc₂S₃ from the Materials Project", "solid GdScS₃ from the Materials Project"]}}, "ground_state": {"method": "r²SCAN", "program": "our DFT code", "energy_above_hull_meV_per_atom": 0, "magnetic_order": "none"}, "notes_on_the_results": {"notes": ["Charges from +2 to 0 were calculated, in a supercell of 56 atoms whose images lie 10.4 Å apart. There, at one mean-value k-point, away from Γ, VASP relaxed eleven defect structures with PBEsol, and then, with r²SCAN, the best at each charge that the defect held. A relaxation stops, often at its first step in the second functional, once it is predicted to gain under 4 meV more in the first or 8 meV in the second, and that gain is counted. One that runs out of steps may have up to 50 meV left. The size correction (after Kumagai and Oba) uses a static permittivity of 18 to 27 by axis, from our DFT code's perturbation theory with r²SCAN. That functional gives this crystal a direct gap of only 0.18 eV, so the permittivity is a rough one, from a coarse k-mesh that avoids the points of high symmetry.", "Aligned by the mean electrostatic potential, HSE06's valence-band top lies 0.51 eV below r²SCAN's, and its conduction-band bottom 0.19 eV above r²SCAN's, whose gap is 0.20 eV with the supercell's settings. These values leave out spin–orbit coupling, which hardly changes the ground state's gap. Unless it is said below, a deep level stays put while those edges move, so its depth changes by that edge's shift.", "The level (+2/+1) is shallow: no deeper state of its electron was found by a search that began in PBEsol, and a hydrogen-like model with a calculated band mass of 0.22 free-electron masses binds it by roughly 0.027 eV. The level (+1/0) is shallow: no deeper state of its electron was found by a search that began in PBEsol, and a hydrogen-like model with a calculated band mass of 0.22 free-electron masses binds it by under 0.01 eV.", "At a charge of +2, it has 6 S at 2.59 to 2.79 Å and 1 Cu at 2.89 Å, where Cu had 4 S at 2.29 to 2.33 Å (of which 1 S is now 4.06 Å away), and lies 1.7 Å off the site.", "The 4f electrons of Gd are held in the core, so any band edge, level or trapping that they would bring is left out. But the competing phases have those electrons in the valence. So VASP repeated the finished supercell that way at a charge of +2, with the atoms held and seven more unpaired electrons, and likewise the ferromagnetic metal. That moved the formation energy by +0.18 eV at +2, which the energies here include. The change at +2 is taken to hold at charges of +1 and 0 too, where Gd's own state is much the same. No run was made at a negative charge, since the search stops where PBEsol shows no level of the defect's own for more electrons, so such a state isn't ruled out.", "With the Fermi level less than 0.49 eV above the valence-band top its energy is below zero, so it would form until it had pushed the Fermi level back. The supercell's shape and volume were held, and the strain around this Gd reaches its images, so the formation energies may be too high or too low."]}, "run_times": {"this_property": ["Our DFT code, r²SCAN single point (14 atoms, 3×3×3 k-mesh): 8 s on 4 vCPUs (Intel Xeon).", "Our DFT code, HSE06 single point, 2 runs (14 atoms, 4×4×4 k-mesh): 56 to 70 s each on 16 vCPUs (Intel Xeon).", "Our DFT code, HSE06 single point with band energies (14 atoms, 4×4×4 k-mesh, bands at 4 k-points): 2.4 min on 16 vCPUs (Intel Xeon).", "Our DFT code, r²SCAN single point with band energies (14 atoms, 4×4×4 k-mesh, bands at 4 k-points): 14 s on 4 vCPUs (Intel Xeon).", "Our DFT code, r²SCAN DFPT permittivity and Born charges with their ground state (14 atoms, 3×3×3 k-mesh): 2.5 min on 16 vCPUs (Intel Xeon).", "Our DFT code, r²SCAN DFPT Γ-point phonons with their ground state (14 atoms, 3×3×3 k-mesh): 11 min on 16 vCPUs (Intel Xeon).", "pydefect, finite-size charge corrections, 8 runs: 1 to 5 s each on 4 vCPUs (AMD EPYC), summing to 14 s.", "Its runs, timed or not, include those on the perfect crystal, and any on an element, but not those behind its hull of competing phases."]}}